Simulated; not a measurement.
{"material": "amorphous Al₀.₆Si₀.₄O₁.₇ on Si", "family": "amorphous insulators on silicon, germanium and other cubic channels", "design": {"channel": "Si", "host": "Al", "guest": "Si", "share": 0.4, "nitrogen": 0}, "what": "one periodic stack of amorphous Al₀.₆Si₀.₄O₁.₇ and Si(001), with two interfaces", "formula": "Al30O101Si108", "method": "A stack is periodic, with two abrupt interfaces on Si(001), and has no native oxide, interlayer, hydrogen or fixed charge. The insulator has just enough extra anions to take the electrons of the faces' cut bonds. The insulator was melted and quenched between the faces by the learned potential PET-MAD, with every mass set to 25 u, under restraints that keep the channel whole, its back bonds free of anions, the anions apart and the film unpolarised. Then r²SCAN relaxed it for up to about eight steps at one k-point, with the channel's inner planes held, and lined up the two sides by the potentials at their atoms. The insulator's edges are medians over 6 cells of the glass alone, which PET-MAD quenched and r²SCAN relaxed. They are from PBE0 with 1/ε∞ of exact exchange, in one snapshot of PET-MAD's zero-point and 300 K vibrations. The channel's edges are HSE06's at r²SCAN's lattice, with the valence edge raised as spin–orbit coupling raises r²SCAN's. The code is our DFT code, but for the channel's lattice and spin–orbit shift and the glass's ε∞, which are VASP's.", "check_against_measurements": {"summary": "This method failed its check, against internal photoemission from one group on 12 channels and photoemission from seven groups on silicon. Between channels, a change in the insulator's conduction edge over the channel's valence edge was 0.68 eV off (root mean square), where 0.5 was allowed and predicting no change gives 0.70. A change of insulator was 0.69 eV off for electrons, against 0.64, and 0.87 for holes, against 0.92. Without silica, both were about twice as far off as predicting no change. Against internal photoemission, the conduction edges of insulators other than silica lay 0.5 eV too low on silicon, on average, and 0.5 eV too high on germanium. Barriers for holes were 0.7 eV too high on average, and Al₂O₃'s and HfO₂'s on silicon 0.9 to 2.3 eV too high. Nine of the alloy channels weren't compared, SiGe among them. The channel's gap, which the barrier for electrons subtracts, is unchecked, as are the density, the permittivity and the bonds.", "properties": {}}, "caveats": ["The potential feels no long-range field, and it sets where the ions near the interface end up, and so the interface's dipole. Melting eight pairs again in r²SCAN moved their mean barriers by up to 0.7 eV, and the standard errors leave that out.", "A stack has a gap if r²SCAN gives it over 0.3 eV at its one k-point. The others are averaged in, and the mean is unsound if they are the majority.", "By our own rule, a cell is partly crystallised if its cations' strongest Bragg peak is over half a perfect crystal's. Glassy ones have 0.15 to 0.4 of it, and some lie between.", "The hybrid's gaps of these glasses can miss those of real films by about 2 eV either way. Silica's is 9.9 eV against a measured 8.9 (Afanas'ev and Stesmans, 2000)."], "why_null": "On silicon, melts by this potential put the conduction edges of Al₂O₃, AlN and ZrO₂ 0.9 to 1.7 eV below those from internal photoemission, so such melts' barriers are left null where the cations are mostly Al or mostly Zr.", "against_photoemission": "This very pair wasn't compared. In the check's Al₂O₃ on Si, the insulator's conduction edge over the channel's valence edge is 1.37 eV below the median of 4 series of measurements (whose values span 0.6 eV), and the barrier for holes is 1.87 eV above the median of 6 series of measurements (whose values span 1.0 eV). This design may miss by another amount.", "this_stack": {"electron_barrier_ev": null, "hole_barrier_ev": null, "r2scan_gap_at_one_k_point_ev": 0.715}, "mean_of_all_stacks": {"electron_barrier_ev": null, "hole_barrier_ev": null, "percent_with_a_gap": 90.0}, "partly_crystallised": false, "strongest_bragg_peak_of_the_cations": 0.165, "mean_atom_of_the_channel_faces": {"bonds_to_insulator_anions": 1.938, "bonds_to_insulator_cations": 0.062, "bonds_along_the_face": 0.0, "share_with_under_four_bonds": 0.062}, "largest_force_left_ev_angstrom": 0.037, "quench_ps": 13.8, "structure_from_learned_potential": {"lattice_angstrom": [[10.88, 0.0, 0.0], [0.0, 10.88, 0.0], [0.0, 0.0, 32.385]], "sites_fractional": [["Si", 0.0143, 0.0439, 0.4283], ["Si", 0.2384, 0.2248, 0.4108], ["Si", 0.0256, 0.5055, 0.4151], ["Si", 0.2215, 0.7379, 0.4225], ["Si", 0.5176, 0.0198, 0.4207], ["Si", 0.7207, 0.234, 0.4289], ["Si", 0.5221, 0.5244, 0.4215], ["Si", 0.7231, 0.7349, 0.42], ["Si", 0.1312, 0.3726, 0.3722], ["Si", 0.3793, 0.1136, 0.3737], ["Si", 0.1075, 0.8792, 0.3831], ["Si", 0.3721, 0.6306, 0.3814], ["Si", 0.6242, 0.3746, 0.3814], ["Si", 0.8691, 0.1345, 0.3832], ["Si", 0.6232, 0.8773, 0.3777], ["Si", 0.8723, 0.6234, 0.3808], ["Si", 0.9935, 0.2484, 0.336], ["Si", 0.2435, 0.9902, 0.3366], ["Si", 0.9958, 0.7504, 0.3377], ["Si", 0.2567, 0.5053, 0.3353], ["Si", 0.5008, 0.252, 0.3362], ["Si", 0.7536, 0.0028, 0.3378], ["Si", 0.4971, 0.7519, 0.3367], ["Si", 0.7504, 0.4962, 0.3376], ["Si", 0.125, 0.125, 0.294], ["Si", 0.375, 0.375, 0.294], ["Si", 0.125, 0.625, 0.294], ["Si", 0.375, 0.875, 0.294], ["Si", 0.625, 0.125, 0.294], ["Si", 0.875, 0.375, 0.294], ["Si", 0.625, 0.625, 0.294], ["Si", 0.875, 0.875, 0.294], ["Si", 0.0, 0.0, 0.252], ["Si", 0.25, 0.25, 0.252], ["Si", 0.0, 0.5, 0.252], ["Si", 0.25, 0.75, 0.252], ["Si", 0.5, 0.0, 0.252], ["Si", 0.75, 0.25, 0.252], ["Si", 0.5, 0.5, 0.252], ["Si", 0.75, 0.75, 0.252], ["Si", 0.125, 0.375, 0.21], ["Si", 0.375, 0.125, 0.21], ["Si", 0.125, 0.875, 0.21], ["Si", 0.375, 0.625, 0.21], ["Si", 0.625, 0.375, 0.21], ["Si", 0.875, 0.125, 0.21], ["Si", 0.625, 0.875, 0.21], ["Si", 0.875, 0.625, 0.21], ["Si", 0.0, 0.25, 0.168], ["Si", 0.25, 0.0, 0.168], ["Si", 0.0, 0.75, 0.168], ["Si", 0.25, 0.5, 0.168], ["Si", 0.5, 0.25, 0.168], ["Si", 0.75, 0.0, 0.168], ["Si", 0.5, 0.75, 0.168], ["Si", 0.75, 0.5, 0.168], ["Si", 0.125, 0.125, 0.126], ["Si", 0.375, 0.375, 0.126], ["Si", 0.125, 0.625, 0.126], ["Si", 0.375, 0.875, 0.126], ["Si", 0.625, 0.125, 0.126], ["Si", 0.875, 0.375, 0.126], ["Si", 0.625, 0.625, 0.126], ["Si", 0.875, 0.875, 0.126], ["Si", 0.0028, 0.9978, 0.0839], ["Si", 0.253, 0.2501, 0.0825], ["Si", 0.9981, 0.5015, 0.0863], ["Si", 0.2491, 0.7538, 0.0848], ["Si", 0.4991, 0.0032, 0.0818], ["Si", 0.7521, 0.2483, 0.085], ["Si", 0.4973, 0.5028, 0.0833], ["Si", 0.748, 0.7509, 0.0829], ["Si", 0.1208, 0.3788, 0.0446], ["Si", 0.3824, 0.1352, 0.0374], ["Si", 0.133, 0.8823, 0.0415], ["Si", 0.3711, 0.6319, 0.0419], ["Si", 0.629, 0.3768, 0.0448], ["Si", 0.8856, 0.1274, 0.042], ["Si", 0.6165, 0.8645, 0.0382], ["Si", 0.8786, 0.6261, 0.0439], ["Si", 0.9871, 0.2754, 0.9996], ["Si", 0.272, 0.9923, 0.9973], ["Si", 0.0186, 0.7386, 0.0038], ["Si", 0.2166, 0.53, 0.0048], ["Si", 0.5369, 0.2454, 0.9969], ["Si", 0.7212, 0.0304, 0.0113], ["Si", 0.4633, 0.7681, 0.9936], ["Si", 0.7745, 0.4777, 0.0048], ["Si", 0.8789, 0.8831, 0.7377], ["Al", 0.7741, 0.6021, 0.7557], ["O", 0.9432, 0.5535, 0.7487], ["O", 0.289, 0.9707, 0.7513], ["O", 0.7221, 0.5297, 0.962], ["O", 0.9813, 0.5016, 0.8378], ["O", 0.272, 0.3303, 0.6478], ["Al", 0.1357, 0.9527, 0.7779], ["O", 0.9619, 0.596, 0.5958], ["O", 0.1324, 0.6094, 0.4405], ["O", 0.0331, 0.3169, 0.7844], ["O", 0.0207, 0.8758, 0.7506], ["Si", 0.9665, 0.7018, 0.6311], ["O", 0.0471, 0.2341, 0.9572], ["O", 0.7588, 0.2836, 0.4743], ["Al", 0.7768, 0.911, 0.6511], ["Al", 0.6164, 0.5724, 0.8355], ["O", 0.6363, 0.3295, 0.5561], ["O", 0.6427, 0.5445, 0.8903], ["Si", 0.2635, 0.4599, 0.6761], ["Si", 0.3713, 0.3723, 0.4825], ["Al", 0.4968, 0.8424, 0.6512], ["O", 0.6998, 0.6638, 0.8016], ["O", 0.2541, 0.457, 0.4956], ["O", 0.5782, 0.0914, 0.5452], ["Al", 0.7191, 0.1046, 0.7557], ["Al", 0.7836, 0.3213, 0.5262], ["O", 0.2394, 0.1984, 0.5773], ["O", 0.1379, 0.0723, 0.8788], ["O", 0.4211, 0.4921, 0.9032], ["O", 0.0505, 0.0571, 0.5581], ["Al", 0.5131, 0.5419, 0.6906], ["Al", 0.0127, 0.0653, 0.6801], ["Al", 0.3359, 0.9148, 0.4929], ["O", 0.55, 0.8987, 0.9006], ["O", 0.624, 0.6282, 0.4345], ["O", 0.2529, 0.8058, 0.4641], ["O", 0.3223, 0.2874, 0.446], ["Si", 0.6873, 0.9453, 0.8836], ["O", 0.7071, 0.8784, 0.8407], ["Al", 0.602, 0.3519, 0.612], ["O", 0.6374, 0.8836, 0.6783], ["O", 0.7745, 0.8078, 0.4589], ["O", 0.5166, 0.2821, 0.8687], ["O", 0.7943, 0.9698, 0.7655], ["Al", 0.8025, 0.5504, 0.9156], ["Si", 0.1576, 0.9191, 0.8732], ["O", 0.6869, 0.2356, 0.8101], ["O", 0.257, 0.04, 0.5133], ["O", 0.5337, 0.8863, 0.5996], ["O", 0.8906, 0.9519, 0.6904], ["O", 0.6292, 0.8168, 0.5379], ["O", 0.1543, 0.0038, 0.6682], ["Si", 0.2842, 0.4361, 0.9167], ["Al", 0.7737, 0.8078, 0.5119], ["O", 0.8018, 0.9263, 0.9158], ["O", 0.0696, 0.5807, 0.5252], ["Si", 0.6447, 0.3642, 0.7841], ["Si", 0.1244, 0.5184, 0.4854], ["O", 0.0394, 0.8569, 0.8956], ["O", 0.4759, 0.465, 0.4655], ["O", 0.4567, 0.9182, 0.8262], ["Al", 0.5279, 0.1867, 0.7195], ["O", 0.746, 0.0217, 0.6114], ["O", 0.2743, 0.222, 0.8242], ["O", 0.5217, 0.3206, 0.9549], ["O", 0.5038, 0.7021, 0.6787], ["O", 0.4792, 0.6599, 0.5837], ["O", 0.0907, 0.7809, 0.6304], ["O", 0.58, 0.3266, 0.7418], ["O", 0.8044, 0.9531, 0.5344], ["O", 0.0548, 0.0948, 0.7954], ["O", 0.2862, 0.5734, 0.6443], ["O", 0.3412, 0.4286, 0.5775], ["Si", 0.199, 0.0604, 0.5584], ["Al", 0.3685, 0.2182, 0.866], ["Al", 0.6218, 0.7583, 0.7164], ["O", 0.7315, 0.2832, 0.6327], ["Si", 0.9098, 0.8194, 0.9179], ["O", 0.9594, 0.0367, 0.4741], ["O", 0.7198, 0.3284, 0.8912], ["O", 0.5416, 0.8243, 0.7608], ["O", 0.5123, 0.691, 0.85], ["Al", 0.2962, 0.0204, 0.6966], ["O", 0.9594, 0.6243, 0.6741], ["O", 0.4534, 0.963, 0.4601], ["O", 0.9173, 0.1637, 0.6517], ["O", 0.3709, 0.8833, 0.985], ["O", 0.6329, 0.1269, 0.9878], ["O", 0.8563, 0.6878, 0.5291], ["O", 0.216, 0.0572, 0.9577], ["Al", 0.1228, 0.1932, 0.8356], ["Si", 0.316, 0.3011, 0.601], ["O", 0.0554, 0.2893, 0.8728], ["O", 0.6834, 0.1562, 0.702], ["O", 0.119, 0.6347, 0.9881], ["O", 0.6789, 0.0919, 0.876], ["O", 0.9365, 0.4665, 0.9153], ["O", 0.6422, 0.5867, 0.7229], ["O", 0.8889, 0.393, 0.6925], ["Al", 0.5717, 0.3904, 0.9092], ["O", 0.4309, 0.2781, 0.5156], ["Al", 0.8219, 0.166, 0.6069], ["O", 0.5501, 0.0794, 0.7617], ["O", 0.8469, 0.1907, 0.5529], ["O", 0.946, 0.8081, 0.9669], ["Al", 0.9423, 0.4463, 0.7908], ["O", 0.8576, 0.1975, 0.7457], ["O", 0.0199, 0.4367, 0.461], ["O", 0.8439, 0.7859, 0.6282], ["O", 0.5578, 0.4459, 0.8123], ["O", 0.3892, 0.8218, 0.532], ["O", 0.8457, 0.6974, 0.9019], ["O", 0.2944, 0.8705, 0.8897], ["O", 0.1281, 0.4628, 0.6986], ["O", 0.3796, 0.4666, 0.7076], ["O", 0.133, 0.1365, 0.4303], ["Al", 0.3992, 0.5467, 0.6077], ["Si", 0.4228, 0.9399, 0.876], ["Si", 0.4977, 0.7878, 0.561], ["Al", 0.6633, 0.9675, 0.5657], ["O", 0.4946, 0.7002, 0.951], ["Si", 0.6589, 0.2287, 0.8613], ["Si", 0.524, 0.2247, 0.5493], ["O", 0.3489, 0.8933, 0.6646], ["O", 0.4003, 0.1376, 0.6946], ["O", 0.7764, 0.4404, 0.7806], ["O", 0.8661, 0.4477, 0.5394], ["Si", 0.0014, 0.1928, 0.7598], ["Al", 0.2059, 0.8868, 0.6332], ["O", 0.4018, 0.079, 0.8862], ["Al", 0.9246, 0.0584, 0.5263], ["Si", 0.9322, 0.5772, 0.5476], ["O", 0.5315, 0.4727, 0.6383], ["O", 0.1712, 0.4932, 0.8914], ["Si", 0.9839, 0.5036, 0.7007], ["O", 0.2824, 0.2846, 0.9098], ["O", 0.6177, 0.1255, 0.4348], ["O", 0.4693, 0.2471, 0.5983], ["Si", 0.0324, 0.4375, 0.8795], ["O", 0.0758, 0.1517, 0.72], ["O", 0.7942, 0.7579, 0.7317], ["O", 0.2508, 0.9585, 0.5894], ["Al", 0.5947, 0.7985, 0.8141], ["Al", 0.4458, 0.9578, 0.773], ["O", 0.8709, 0.3671, 0.9942], ["Al", 0.5016, 0.6412, 0.9022], ["O", 0.2744, 0.4602, 0.9654], ["Al", 0.1561, 0.1704, 0.9246], ["Al", 0.8101, 0.2548, 0.6852], ["O", 0.1633, 0.8906, 0.8251]]}, "structure_after_r2scan": {"lattice_angstrom": [[10.88, 0.0, 0.0], [0.0, 10.88, 0.0], [0.0, 0.0, 32.385]], "sites_fractional": [["Si", 0.016, 0.0437, 0.4266], ["Si", 0.2384, 0.2256, 0.4096], ["Si", 0.0248, 0.5053, 0.4135], ["Si", 0.2215, 0.7385, 0.4215], ["Si", 0.5169, 0.0194, 0.419], ["Si", 0.719, 0.2332, 0.4271], ["Si", 0.5225, 0.5271, 0.4207], ["Si", 0.7242, 0.7354, 0.4185], ["Si", 0.1315, 0.373, 0.3714], ["Si", 0.3786, 0.1141, 0.3729], ["Si", 0.107, 0.879, 0.3826], ["Si", 0.3724, 0.6321, 0.3811], ["Si", 0.6224, 0.3756, 0.3812], ["Si", 0.8693, 0.1345, 0.3829], ["Si", 0.6236, 0.8775, 0.3768], ["Si", 0.8719, 0.6236, 0.3801], ["Si", 0.9935, 0.248, 0.3355], ["Si", 0.2432, 0.9901, 0.3361], ["Si", 0.9962, 0.7502, 0.3371], ["Si", 0.2573, 0.5061, 0.3349], ["Si", 0.5007, 0.2521, 0.3358], ["Si", 0.7539, 0.0031, 0.3372], ["Si", 0.4975, 0.752, 0.3361], ["Si", 0.7496, 0.4957, 0.3371], ["Si", 0.125, 0.125, 0.294], ["Si", 0.375, 0.375, 0.294], ["Si", 0.125, 0.625, 0.294], ["Si", 0.375, 0.875, 0.294], ["Si", 0.625, 0.125, 0.294], ["Si", 0.875, 0.375, 0.294], ["Si", 0.625, 0.625, 0.294], ["Si", 0.875, 0.875, 0.294], ["Si", 0.0, 0.0, 0.252], ["Si", 0.25, 0.25, 0.252], ["Si", 0.0, 0.5, 0.252], ["Si", 0.25, 0.75, 0.252], ["Si", 0.5, 0.0, 0.252], ["Si", 0.75, 0.25, 0.252], ["Si", 0.5, 0.5, 0.252], ["Si", 0.75, 0.75, 0.252], ["Si", 0.125, 0.375, 0.21], ["Si", 0.375, 0.125, 0.21], ["Si", 0.125, 0.875, 0.21], ["Si", 0.375, 0.625, 0.21], ["Si", 0.625, 0.375, 0.21], ["Si", 0.875, 0.125, 0.21], ["Si", 0.625, 0.875, 0.21], ["Si", 0.875, 0.625, 0.21], ["Si", 0.0, 0.25, 0.168], ["Si", 0.25, 0.0, 0.168], ["Si", 0.0, 0.75, 0.168], ["Si", 0.25, 0.5, 0.168], ["Si", 0.5, 0.25, 0.168], ["Si", 0.75, 0.0, 0.168], ["Si", 0.5, 0.75, 0.168], ["Si", 0.75, 0.5, 0.168], ["Si", 0.125, 0.125, 0.126], ["Si", 0.375, 0.375, 0.126], ["Si", 0.125, 0.625, 0.126], ["Si", 0.375, 0.875, 0.126], ["Si", 0.625, 0.125, 0.126], ["Si", 0.875, 0.375, 0.126], ["Si", 0.625, 0.625, 0.126], ["Si", 0.875, 0.875, 0.126], ["Si", 0.0039, 0.9967, 0.084], ["Si", 0.2546, 0.2484, 0.0823], ["Si", 0.0002, 0.4997, 0.0861], ["Si", 0.2506, 0.7507, 0.0843], ["Si", 0.5008, 0.0017, 0.0816], ["Si", 0.7522, 0.248, 0.0847], ["Si", 0.4988, 0.5004, 0.0831], ["Si", 0.7493, 0.7494, 0.0831], ["Si", 0.1223, 0.3758, 0.0438], ["Si", 0.3842, 0.1325, 0.0368], ["Si", 0.1318, 0.8782, 0.0414], ["Si", 0.371, 0.6252, 0.0409], ["Si", 0.6301, 0.3757, 0.0435], ["Si", 0.8875, 0.1268, 0.042], ["Si", 0.617, 0.8592, 0.0376], ["Si", 0.88, 0.6251, 0.0439], ["Si", 0.9881, 0.2737, 0.9988], ["Si", 0.2753, 0.9836, 0.999], ["Si", 0.0185, 0.7355, 0.0029], ["Si", 0.2148, 0.5266, 0.0032], ["Si", 0.5394, 0.2417, 0.996], ["Si", 0.7195, 0.0297, 0.0137], ["Si", 0.4634, 0.7605, 0.9932], ["Si", 0.7788, 0.4766, 0.0047], ["Si", 0.8741, 0.8837, 0.7367], ["Al", 0.7702, 0.6011, 0.7528], ["O", 0.9379, 0.5569, 0.7454], ["O", 0.2853, 0.9684, 0.7493], ["O", 0.7273, 0.5333, 0.9624], ["O", 0.9771, 0.5018, 0.8339], ["O", 0.2692, 0.3345, 0.6453], ["Al", 0.1314, 0.9562, 0.7757], ["O", 0.9571, 0.5968, 0.5935], ["O", 0.1329, 0.609, 0.439], ["O", 0.0351, 0.3264, 0.7747], ["O", 0.0155, 0.8753, 0.7503], ["Si", 0.9608, 0.7029, 0.6284], ["O", 0.0502, 0.2309, 0.9565], ["O", 0.7575, 0.2826, 0.4728], ["Al", 0.7733, 0.912, 0.6495], ["Al", 0.6182, 0.5654, 0.835], ["O", 0.6371, 0.3286, 0.5548], ["O", 0.6412, 0.5336, 0.89], ["Si", 0.2606, 0.466, 0.6724], ["Si", 0.3715, 0.3727, 0.4809], ["Al", 0.4948, 0.8437, 0.6492], ["O", 0.694, 0.6558, 0.799], ["O", 0.2523, 0.4544, 0.494], ["O", 0.5778, 0.0909, 0.5438], ["Al", 0.7161, 0.1061, 0.7549], ["Al", 0.7836, 0.3199, 0.5243], ["O", 0.2398, 0.1966, 0.5762], ["O", 0.135, 0.0662, 0.8808], ["O", 0.4171, 0.4805, 0.9006], ["O", 0.0505, 0.0573, 0.557], ["Al", 0.5107, 0.543, 0.6875], ["Al", 0.0107, 0.0608, 0.6786], ["Al", 0.3356, 0.9147, 0.4914], ["O", 0.5505, 0.8926, 0.8986], ["O", 0.6247, 0.6302, 0.4342], ["O", 0.2505, 0.8053, 0.4635], ["O", 0.3251, 0.2864, 0.4446], ["Si", 0.6875, 0.9355, 0.8804], ["O", 0.7054, 0.8633, 0.8385], ["Al", 0.6026, 0.351, 0.6104], ["O", 0.6346, 0.8846, 0.6768], ["O", 0.7752, 0.8124, 0.4567], ["O", 0.5133, 0.2685, 0.8651], ["O", 0.7894, 0.9703, 0.7644], ["Al", 0.8019, 0.5472, 0.9153], ["Si", 0.157, 0.9133, 0.8723], ["O", 0.6851, 0.2286, 0.8049], ["O", 0.2572, 0.0398, 0.512], ["O", 0.5349, 0.8825, 0.5977], ["O", 0.8867, 0.9502, 0.6892], ["O", 0.6304, 0.8188, 0.5353], ["O", 0.1511, 0.9993, 0.6657], ["Si", 0.2789, 0.4277, 0.9145], ["Al", 0.7749, 0.8096, 0.5095], ["O", 0.803, 0.9215, 0.9123], ["O", 0.0685, 0.5804, 0.5235], ["Si", 0.6419, 0.3616, 0.7807], ["Si", 0.1236, 0.5174, 0.4839], ["O", 0.0391, 0.8477, 0.8933], ["O", 0.4752, 0.4673, 0.4647], ["O", 0.4544, 0.9105, 0.8246], ["Al", 0.5229, 0.1837, 0.7175], ["O", 0.7444, 0.0226, 0.61], ["O", 0.2698, 0.207, 0.8237], ["O", 0.5249, 0.3117, 0.9525], ["O", 0.5027, 0.7025, 0.6756], ["O", 0.4846, 0.6546, 0.5791], ["O", 0.0864, 0.7796, 0.6281], ["O", 0.5695, 0.3265, 0.7398], ["O", 0.8067, 0.9529, 0.5334], ["O", 0.0484, 0.0986, 0.7946], ["O", 0.2861, 0.5769, 0.6398], ["O", 0.3412, 0.4273, 0.5747], ["Si", 0.199, 0.0591, 0.557], ["Al", 0.3648, 0.2069, 0.865], ["Al", 0.6184, 0.7574, 0.714], ["O", 0.731, 0.2817, 0.6314], ["Si", 0.9094, 0.8136, 0.9162], ["O", 0.9612, 0.0356, 0.4727], ["O", 0.7173, 0.3164, 0.8863], ["O", 0.5369, 0.8193, 0.7589], ["O", 0.5117, 0.6816, 0.8497], ["Al", 0.2917, 0.0184, 0.6944], ["O", 0.9495, 0.6261, 0.6714], ["O", 0.4518, 0.9612, 0.4582], ["O", 0.9165, 0.1611, 0.6505], ["O", 0.3712, 0.8753, 0.9842], ["O", 0.6359, 0.1235, 0.9874], ["O", 0.8541, 0.6863, 0.526], ["O", 0.2178, 0.0446, 0.9587], ["Al", 0.1203, 0.1785, 0.8372], ["Si", 0.3157, 0.3013, 0.599], ["O", 0.0417, 0.2857, 0.8658], ["O", 0.68, 0.1582, 0.7013], ["O", 0.118, 0.6316, 0.9863], ["O", 0.6779, 0.0802, 0.8691], ["O", 0.9322, 0.4593, 0.9113], ["O", 0.6401, 0.5859, 0.7195], ["O", 0.8885, 0.3922, 0.6899], ["Al", 0.5708, 0.3765, 0.9057], ["O", 0.4319, 0.2784, 0.514], ["Al", 0.8223, 0.1661, 0.6055], ["O", 0.5448, 0.0753, 0.7594], ["O", 0.8477, 0.1904, 0.5515], ["O", 0.9457, 0.8026, 0.9651], ["Al", 0.9409, 0.447, 0.7865], ["O", 0.8591, 0.194, 0.7422], ["O", 0.0187, 0.4363, 0.4595], ["O", 0.8395, 0.7888, 0.6253], ["O", 0.5604, 0.4385, 0.812], ["O", 0.3903, 0.8222, 0.5303], ["O", 0.8443, 0.6924, 0.8999], ["O", 0.2929, 0.8606, 0.8878], ["O", 0.1249, 0.4713, 0.6943], ["O", 0.3751, 0.4731, 0.7044], ["O", 0.1343, 0.1369, 0.4297], ["Al", 0.4003, 0.5465, 0.604], ["Si", 0.4218, 0.9308, 0.8748], ["Si", 0.5003, 0.786, 0.5584], ["Al", 0.6645, 0.9675, 0.5638], ["O", 0.4919, 0.6927, 0.9498], ["Si", 0.656, 0.2179, 0.8563], ["Si", 0.5242, 0.2246, 0.5476], ["O", 0.3463, 0.8912, 0.6625], ["O", 0.3963, 0.1353, 0.692], ["O", 0.7738, 0.4361, 0.7761], ["O", 0.8656, 0.4465, 0.5376], ["Si", 0.0026, 0.1944, 0.7572], ["Al", 0.2037, 0.8832, 0.6312], ["O", 0.3977, 0.0689, 0.8858], ["Al", 0.9259, 0.0586, 0.5246], ["Si", 0.9303, 0.5768, 0.5451], ["O", 0.531, 0.4726, 0.6358], ["O", 0.1674, 0.4818, 0.8877], ["Si", 0.9796, 0.5061, 0.6977], ["O", 0.278, 0.275, 0.9086], ["O", 0.6162, 0.1248, 0.4338], ["O", 0.4691, 0.2475, 0.5968], ["Si", 0.0266, 0.4319, 0.8748], ["O", 0.0789, 0.1389, 0.7196], ["O", 0.789, 0.7587, 0.7303], ["O", 0.2499, 0.9559, 0.5877], ["Al", 0.589, 0.7896, 0.812], ["Al", 0.4419, 0.9533, 0.7713], ["O", 0.8746, 0.3675, 0.9916], ["Al", 0.4993, 0.6285, 0.9018], ["O", 0.2685, 0.4566, 0.9627], ["Al", 0.1612, 0.1583, 0.9274], ["Al", 0.8098, 0.2529, 0.6841], ["O", 0.1625, 0.8986, 0.8235]]}, "definitions": "The barrier for holes is the channel's valence edge less the insulator's, and that for electrons is the insulator's conduction edge less the channel's. By our own rule, the glass's valence edge passes over one filled level for every 20 anions, which in oxides usually puts it 0.2 to 0.7 eV under the highest, and with nitrogen can put it further. Its conduction edge passes over up to as many empty levels that are spread over fewer than ten atoms.", "run_times": ["r²SCAN and HSE06 on the channel's crystal in our DFT code (8 atoms): 26 s on 16 vCPUs (Intel Xeon).", "melt, quench and vibrations of the glass with PET-MAD, 6 runs (116 atoms): 2,317 to 2,415 s each on 4 vCPUs (AMD EPYC).", "r²SCAN relaxation of the glass in our DFT code, 6 runs (116 atoms): 118 to 211 s each on 16 vCPUs (AMD EPYC, Intel Xeon).", "levels of the glass in our DFT code, once with HSE06 and twice with dielectric-dependent PBE0, 6 runs (116 atoms): 167 to 314 s each on 16 vCPUs (AMD EPYC, Intel Xeon).", "melt and quench of the insulator on the channel with PET-MAD, 10 runs (239 atoms): 591 to 939 s each on 16 vCPUs (Intel Xeon).", "r²SCAN relaxation of the stack in our DFT code, 10 runs (239 atoms): 81 to 166 s each on 16 vCPUs (AMD EPYC)."]}